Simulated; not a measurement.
{"formula": "Al4SiO8", "space_group": "C2/m", "property": "point defect", "of": {"defect": "Cl on O's site", "site": ["O", "4i", 0.3558, 0, 0.5391]}, "method": {"name": "HSE06 supercell at one k-point, with the atoms held where r²SCAN left them after a search in PBEsol, and corrected for its size", "program": "VASP 6.6.1, with our DFT code for the band gap and the permittivities, and pydefect 0.10.1 for the correction"}, "notes": ["Only the nearest neighbours are listed, so longer bonds may be left out.", "The remaining notes are on the crystal's structure and ground state.", "The gap in r²SCAN is typically 20 to 30% too narrow, by our tests."], "caution": "Some of these results are doubtful; see the notes after them.", "values": {"host_band_gap_eV": 6.63, "stable_charges": [1, 0, -1], "transition_levels": [{"charges": "+1/0", "above_valence_band_eV": 5.25, "below_conduction_band_eV": 1.38}, {"charges": "0/-1", "above_valence_band_eV": 5.67, "below_conduction_band_eV": 0.96}]}, "structure": {"cell": {"a": 11.779, "b": 2.854, "c": 9.036, "beta": 125.56}, "sites": [["Al", "4i", 0.2415, 0, 0.6399], ["Al", "4i", 0.4611, 0, 0.2804], ["Si", "2a", 0, 0, 0], ["O", "4i", 0.1116, 0, 0.6974], ["O", "4i", 0.1577, 0, 0.2116], ["O", "4i", 0.3558, 0, 0.5391], ["O", "4i", 0.4427, 0, 0.0728]], "relaxed_in": "r²SCAN", "starting_structure": "a calculated one from the Open Quantum Materials Database"}, "ground_state": {"method": "r²SCAN", "program": "our DFT code", "energy_above_hull_meV_per_atom": 61, "magnetic_order": "none"}, "notes_on_the_results": {"notes": ["Charges from +1 to −1 were calculated, in a supercell of 104 atoms whose images lie 10.7 Å apart. There, at one mean-value k-point, away from Γ, VASP relaxed 13 defect structures with PBEsol, and then, with r²SCAN, the best at each charge that the defect held. A relaxation stops, often at its first step in the second functional, once it is predicted to gain under 4 meV more in the first or 8 meV in the second, and that gain is counted. One that runs out of steps may have up to 50 meV left. The size correction (after Kumagai and Oba) uses a static permittivity of 7.1 to 10.0 by axis. Of three sites it is on the one that is lowest at a charge of +1, by 0.81 and 1.09 eV in PBEsol. Its other charges were started only there, and on another site its levels may differ. Of the four sites that O has, only three were calculated.", "VASP then ran HSE06 on three of the defect's structures and on the perfect cell, with the atoms held. Those are the states that were stable in r²SCAN or might become so, and the hybrid hasn't tested any other charge. The valence-band top is the perfect cell's highest level, moved by r²SCAN's step from its k-point to the true top, and the gap of 6.6 eV is HSE06's by our DFT code.", "As the Fermi level rises through the gap, the defect's charge goes from +1 to 0, then −1. (+1/0) lies 5.25 eV above the valence-band top and 1.38 eV below the conduction-band bottom. (0/−1) lies 5.67 eV above the valence-band top and 0.96 eV below the conduction-band bottom.", "Counting from the valence-band top, the study from r²SCAN's energies, in the same gap, has (+1/0) at 4.67 eV; (0/−1) unsettled at 6.42 eV. That study's energy at a charge of 0 isn't plain r²SCAN's, whose self-interaction tends to spread a carrier. The trapped electron's energy is taken from its orbital, as calculated in the same structure without that carrier. Not all of that study's levels are settled.", "At a charge of +1, it has 3 Al at 2.24 to 2.34 Å and 1 O at 2.71 Å, where O had 4 Al at 1.80 to 2.02 Å and 1 O at 2.48 Å (of which 1 Al is now 2.83 Å away), and lies 0.3 Å off the site, and one Al atom has moved 1.3 Å away from the defect's site. At a charge of 0, with one unpaired electron and 51% of the atoms' spin on one Al, it has 3 Al at 2.24 to 2.33 Å and 4 O at 2.70 to 2.74 Å, where O had 4 Al at 1.80 to 2.02 Å and 4 O at 2.48 to 2.87 Å (of which 1 Al is now 2.92 Å away), and lies 0.3 Å off the site, and one Al atom has moved 1.4 Å away from the defect's site. At a charge of −1, it has 3 Al at 2.24 to 2.32 Å and 1 O at 2.71 Å, where O had 4 Al at 1.80 to 2.02 Å and 1 O at 2.87 Å (of which 1 Al is now 3.11 Å away), and lies 0.3 Å off the site, and one Al atom has moved 1.6 Å away from the defect's site.", "With self-interaction taken out, the study in r²SCAN traps an electron 1.96 eV from the conduction-band bottom, at a charge of 0. Methods can differ by half an eV or more on such a carrier, even on one structure.", "HSE06 often makes so wide a gap too narrow, by a few tenths of an eV or, in the widest, by over 2 eV, so levels may lie further from one edge or both than is given, and one just inside the true gap may be missed."], "on_the_method": {"known_error": "Twenty donors' levels were 0.13 eV from measured ones on average, but the eight deeper than 0.1 eV were 0.3 off and the worst 1.2."}}, "run_times": {"this_property": ["Our DFT code, r²SCAN single point (13 atoms, 80 k-points): 5 s on 4 vCPUs (Intel Xeon 6975P-C).", "Our DFT code, HSE06 single point with band energies (13 atoms, 48 k-points, bands at 1 k-point): 3.9 min on 16 vCPUs (AMD EPYC).", "Our DFT code, r²SCAN single point with band energies (13 atoms, 144 k-points, bands at 4 k-points): 7 s on 4 vCPUs (AMD EPYC).", "Our DFT code, r²SCAN DFPT Γ-point phonons, permittivity and Born charges with their ground state (13 atoms, 80 k-points, further k-points of its own for the field's response): 16 s on 16 vCPUs (AMD EPYC).", "pydefect, finite-size charge corrections, 17 runs: 2 to 3 s each on 4 vCPUs, summing to 45 s.", "Its runs, timed or not, include those on the perfect crystal, and the semilocal search for the defect's structures."]}}